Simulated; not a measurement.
{"guest": "B", "face": "RhAl(110)", "about": "B in place of Al, from the face inwards. That bears on whether it gathers at the face of a growing film of RhAl, or is buried in it. The face was cut from the crystal with a = 2.99 Å, with Al and Rh outermost.", "method": "Plane-wave PAW DFT in VASP 6.6.1, with its usual datasets at 450 eV. rev-vdW-DF2 made the structures, from the proposals of the learned potential PET-MAD. RPBE, BEEF-vdW and r²SCAN+rVV10 are single points on those, with all lengths scaled to each one's own lattice. The face is an ideal one, in a small cell with no other defect, and energies are electronic unless they say otherwise. The slab is Al36Rh36, 10.7 Å thick with its lowest 24 atoms held, in a cell of 0.76 nm² by 24.1 Å. Its k-mesh is 3×3 for structures and 4×4 shifted for energies, which are extrapolated from a Gaussian smearing of 0.2 eV, and have a dipole correction. The slab's runs have no spin, and each state was tested for a magnet from one start in rev-vdW-DF2. Against rev-vdW-DF2's, lengths are +1.1% in RPBE, +0.7% in BEEF-vdW, -0.5% in r²SCAN+rVV10. The guest is counted from BH3 less 3/2 H2, in the gas, and the atom that it replaces from solid Al, which needn't be in equilibrium with this compound.", "search": "One Al atom was replaced in each of 3 of its planes. At each site, PET-MAD relaxed 32 starts up to 1.5 Å off the site, and DFT the lowest one or two that stayed within 2.4 Å of it and left the other atoms on theirs. Any structure in which whole planes of the film had slid was set aside, even if lower, since these values are for the unfaulted film. The guest may be lower between the atoms, on top of the face, or where a neighbour has filled the site, none of which is sought here, and nor is any barrier.", "known_errors": ["Our check against measurements, mostly quoted ones, had only lone atoms in pure metals, with no halogen and only two on a lattice site. It added the interstitials' zero-point energies. For the deepest H's energy against the enthalpy of solution in the bulk, in 14 cases (H), rev-vdW-DF2 was off by a mean 0.11 eV (24% of their mean size), and by 21% in the changes between them, which met our mark. The first figure is 42% in RPBE, 52% in BEEF-vdW and 23% in r²SCAN+rVV10. For the face's state against the deepest, beside the enthalpy of segregation, in 15 cases (C, S, Si and H), rev-vdW-DF2 was off by a mean 0.29 eV (23% of their mean size), and by 56% in the changes between them, which missed our mark. The first figure is 25% in RPBE, 25% in BEEF-vdW and 30% in r²SCAN+rVV10. Those on a lattice site were off by 0.70 eV (50%) and 0.75 eV (79%), against measurements that we had marked beforehand as weak.", "In random samples, the differences between a case's states and tops moved by a mean 0.01 eV (1% of their mean size) and at most 0.10 eV, in 174 cases, with two more k-points each way in rev-vdW-DF2. Lone atoms' formation energies then moved by a mean 0.01 eV (1% of their mean size) and at most 0.14 eV, in 171 cases. The Bader charges' grid wasn't tested.", "Our DFT code, a second code with its own datasets, differed on the energies between states and tops by a mean 0.02 eV (1% of their mean size) and at most 0.14 eV, in 122 cases, and in r²SCAN+rVV10 by a mean 0.02 eV (1% of their mean size) and at most 0.15 eV, in 122 cases. It didn't repeat the formation energies.", "On lattice sites, a larger slab moved those differences in rev-vdW-DF2 by a mean 0.11 eV (13% of their mean size) and at most 0.53 eV, in 18 cases, and the formation energies by a mean 0.09 eV (5% of their mean size) and at most 0.59 eV, in 20 cases.", "Between the atoms, a larger slab moved those differences in rev-vdW-DF2 by a mean 0.08 eV (4% of their mean size) and at most 0.37 eV, in 9 cases, and the formation energies by a mean 0.05 eV (4% of their mean size) and at most 0.20 eV, in 9 cases.", "With three times the starts, on the same potential, 1 of 119 states and 1 of 15 tops were new or over 0.05 eV lower."], "sites": [{"site_under_the_outermost_atoms_Å": 0.0, "the_guest_lies": "in the site", "formation_energy_eV": {"rev-vdW-DF2": 1.57, "RPBE": 1.68, "BEEF-vdW": 1.69, "r²SCAN+rVV10": 1.74, "range": "0.17 eV, 10% of their mean size", "signs": "agree"}, "energy_over_that_at_4.3_Å_eV": {"rev-vdW-DF2": -0.16, "RPBE": -0.29, "BEEF-vdW": -0.31, "r²SCAN+rVV10": -0.29, "range": "0.15 eV, 57% of their mean size", "signs": "agree"}, "in_rev-vdW-DF2": {"move_off_the_site_Å": 0.8, "height_over_the_clean_face's_outermost_atoms_Å": -0.6, "nearest_neighbours_Å": {"Rh": [2.12, 2.12, 2.22, 2.23], "Al": [2.35]}, "bader_charge_e": -0.03, "largest_move_of_a_film_atom_Å": 0.11, "it_and_its_neighbours_Å": "B 0.00 0.00 -0.60; Rh 0.95 1.86 -0.22; Rh 1.90 -0.87 -0.22; Rh -0.99 1.18 -2.20; Rh -0.02 -1.55 -2.20; Al 1.55 0.54 -2.27"}}, {"site_under_the_outermost_atoms_Å": 2.2, "the_guest_lies": "in the site", "formation_energy_eV": {"rev-vdW-DF2": 1.44, "RPBE": 1.68, "BEEF-vdW": 1.72, "r²SCAN+rVV10": 1.7, "range": "0.28 eV, 17% of their mean size", "signs": "agree"}, "energy_over_that_at_4.3_Å_eV": {"rev-vdW-DF2": -0.29, "RPBE": -0.3, "BEEF-vdW": -0.28, "r²SCAN+rVV10": -0.33, "range": "0.05 eV, 17% of their mean size", "signs": "agree"}, "in_rev-vdW-DF2": {"move_off_the_site_Å": 0.73, "height_over_the_clean_face's_outermost_atoms_Å": -1.7, "nearest_neighbours_Å": {"Rh": [2.08, 2.08, 2.18, 2.18], "Al": [2.45]}, "bader_charge_e": 0.15, "largest_move_of_a_film_atom_Å": 0.15, "it_and_its_neighbours_Å": "B 0.00 0.00 -1.70; Rh 0.97 -1.17 -0.29; Rh 0.02 1.53 -0.29; Rh -1.91 0.86 -2.27; Rh -0.96 -1.87 -2.27; Al -1.55 -0.55 0.12"}}, {"site_under_the_outermost_atoms_Å": 4.3, "the_guest_lies": "in the site", "formation_energy_eV": {"rev-vdW-DF2": 1.73, "RPBE": 1.98, "BEEF-vdW": 2.0, "r²SCAN+rVV10": 2.03, "range": "0.30 eV, 16% of their mean size", "signs": "agree"}, "in_rev-vdW-DF2": {"move_off_the_site_Å": 0.55, "height_over_the_clean_face's_outermost_atoms_Å": -3.95, "nearest_neighbours_Å": {"Rh": [2.16, 2.16, 2.22, 2.23], "Al": [2.51]}, "bader_charge_e": 0.09, "largest_move_of_a_film_atom_Å": 0.14, "it_and_its_neighbours_Å": "B 0.00 0.00 -3.95; Rh 0.86 -1.21 -2.38; Rh -0.10 1.48 -2.38; Rh -1.07 -1.91 -4.35; Rh -2.03 0.82 -4.35; Al -1.65 -0.58 -2.16"}}], "run_times": ["rev-vdW-DF2 single points on a crystal at several volumes in VASP, 2 runs (1 to 2 atoms): 364 to 419 s each on 16 vCPUs (AMD EPYC).", "RPBE single points on a crystal at several volumes in VASP, 2 runs (1 to 2 atoms): 19 to 27 s each on 16 vCPUs (AMD EPYC).", "BEEF-vdW single points on a crystal at several volumes in VASP, 2 runs (1 to 2 atoms): 347 to 402 s each on 16 vCPUs (AMD EPYC).", "r²SCAN+rVV10 single points on a crystal at several volumes in VASP, 2 runs (1 to 2 atoms): 100 to 111 s each on 16 vCPUs (AMD EPYC).", "a search with the learned potential PET-MAD, 4 runs (72 atoms): 46 to 62 s each on 16 vCPUs (AMD EPYC, Intel Xeon).", "rev-vdW-DF2 relaxation of a slab in VASP, with the learned potential PET-MAD choosing the steps, 7 runs (72 atoms): 803 to 1,484 s each on 16 vCPUs (AMD EPYC).", "rev-vdW-DF2 single point on a slab in VASP, with Bader's charges by critic2, 5 runs (72 atoms): 408 to 879 s each on 16 vCPUs (AMD EPYC, Intel Xeon).", "RPBE, BEEF-vdW and r²SCAN+rVV10 single points on a slab in VASP, 4 runs (72 atoms): 1,325 to 4,345 s each on 16 vCPUs (AMD EPYC).", "rev-vdW-DF2 test for spin in VASP, 4 runs (72 atoms): 9,053 to 11,285 s each on 16 vCPUs (AMD EPYC, Intel Xeon).", "rev-vdW-DF2 relaxation of a molecule, and its single points in four functionals, in VASP, 2 runs (2 to 4 atoms): 132 to 462 s each on 16 vCPUs (AMD EPYC)."]}